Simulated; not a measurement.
{"material": "P4₂/nmc Nb₄O₅(100) on Im-3m Nb(110)", "family": "joints between two conductors", "design": {"substrate": "Nb", "film": "Nb4O5", "fit": 1}, "method": "One abrupt interface between two stoichiometric slabs in vacuum, at 0 K, with the film strained to the substrate. Indices are on the axes of each space group's standard setting. Each crystal was relaxed beforehand in r²SCAN+rVV10 in VASP. The learned potential PET-MAD ranked its faces and endings, and with D3 chose the arrangement, and but for magnetic metals and some other magnets set the film's thinning and inner displacements and each slab's far face, which DFT holds as they are. r²SCAN+rVV10 in our DFT code (PAW, 480 eV, dipole correction) relaxed up to 6 Å on each side of the interface, and the same atoms of each slab alone, for up to three pairs of endings. The values are those of the pair with the highest work of separation less the cost of its two cuts, which is the potential's less what the bare slabs gain in DFT.", "check_against_measurements": {"summary": "The works were compared with published values for 30 pairs. The 6 pairs of solid elements, whose values rest on estimated surface energies, were 0.27 J/m² off (root mean square), but the 24 of a metal on a carbide, nitride or boride, mostly measured as liquid drops and then raised by 28% (the median by which the solid metals' calculated surface energies exceed their liquids' measured surface tensions), were 1.3 J/m² too high on average, and their differences hardly beat predicting none (1.15 against 1.26 J/m²). The work functions of 41 faces, nearly all of elements, were 0.31 eV off, and 0.11 eV too low on average. Works between other compounds, and the distance, are unchecked. About a fifth of the library was added after this comparison: most of its magnets, ordered alloys and semimetals, every crystal of over 24 atoms, and those with Pr, Nd or a noble gas.", "properties": {"work of separation": {"bar": "missed, with an error in a change of 1.18 J/m², against a bar of 0.45 and 1.44 for predicting no change", "least_change_taken_as_resolved": "1.45 J/m²"}, "contact potential": {"bar": "missed, with an error in a change of 0.41 eV, against a bar of 0.30 and 0.82 for predicting no change", "least_change_taken_as_resolved": "0.45 eV"}}}, "warnings": ["Nothing tests how far the two crystals would react in time, or whether this interface could be grown. Other faces, endings or oxygen contents can give very different values."], "caution": "Some of these results are doubtful; see the notes after them.", "substrate": {"formula": "Nb", "space_group": "Im-3m", "lattice_lengths_A": [3.294, 3.294, 3.294], "face": "(110)", "cells_in_the_ending": 1, "outer_planes_before_relaxing": "Nb, Nb at 2.3 Å", "bare_work_function_eV": 4.69}, "film": {"formula": "Nb4O5", "space_group": "P4_2/nmc", "lattice_lengths_A": [6.645, 6.645, 4.8], "face": "(100)", "cells_in_the_ending": 1, "outer_planes_before_relaxing": "Nb₂O, NbO₂ at 1.4 Å, NbO₂ at 1.9 Å", "on_the_relaxed_bare_face": "each element's outermost atom lies at a depth of 0.0 Å for O and 1.2 Å for Nb", "note": "The lattice lengths are the unstrained crystal's, and the bare levels the strained film's.", "bare_work_function_eV": 4.32}, "fit": "1 cell of Nb₄O₅(100) on 4 of Nb(110), with [001] along [1-10], in 30.7 Å² and 56 atoms; the film is strained by −0.9% and −2.9% in the plane and +1.9% along its normal", "values": {"work_of_separation_J_per_m2": 3.78, "shortest_distance_across_A": 2.18, "contact_potential_eV": -0.38}, "standard_errors": {}, "definitions": {"work_of_separation_J_per_m2": "The energy to part the interface into two relaxed slabs, with the film still strained.", "shortest_distance_across_A": "The shortest distance between an atom of the substrate and one of the film.", "contact_potential_eV": "The film's work function less the substrate's, on the bare faces that join."}, "search": ["the learned potential PET-MAD, with D3's dispersion, relaxed 30 placings of 3 pairs of endings, and has a work of separation of 4.02 J/m² for this one", "Nb₄O₅ ends, before relaxing and in one cell of its face, in Nb₂O, NbO₂ at 1.4 Å, NbO₂ at 1.9 Å"], "other_endings": ["in the same DFT with Nb₄O₅ ending in NbO₂, Nb₂O at 1.4 Å, NbO₂ at 2.8 Å, which ranks 0.51 J/m² behind: contact potential −0.61 eV and work of separation 3.30 J/m², with a bare work function of 4.08 eV for Nb₄O₅ and O–Nb nearest across (its joined cell's furthest atom, of O, moved 0.31 Å)", "in the same DFT with Nb₄O₅ ending in NbO₂, NbO₂ at 0.6 Å, Nb₂O at 2.0 Å, which ranks 1.08 J/m² behind: contact potential −1.53 eV and work of separation 2.75 J/m², with a bare work function of 3.16 eV for Nb₄O₅ and O–Nb nearest across (its joined cell's furthest atom, of Nb, moved 0.48 Å)"], "bonding": "shortest distance across 2.18 Å (O–Nb, the film's atom first); contacts within 1.17 times their covalent radii and 0.7 Å of both atoms' shortest: O–Nb 9.8 per nm² at 2.18–2.21 Å, Nb–Nb 13.0 per nm² at 2.73–2.80 Å", "structure": {"cell_A": [[-3.804, 2.69, 0.0], [-3.804, -5.379, 0.0], [0.0, 0.0, 38.4]], "symbols": "Nb Nb Nb Nb Nb Nb Nb Nb Nb Nb Nb Nb Nb Nb Nb Nb Nb Nb Nb Nb Nb O O O O Nb Nb Nb O Nb O O O O Nb Nb Nb O Nb O O O O Nb Nb Nb O Nb O O O O Nb Nb Nb O", "substrate_atoms": 20, "positions_from_the_learned_potential_A": [[-4.76, -2.69, 7.55], [-3.81, -1.35, 9.78], [-4.75, -2.69, 12.12], [-3.8, -1.34, 14.5], [-4.76, -2.71, 16.88], [-5.71, -0.0, 7.55], [-0.95, -1.35, 9.78], [-1.9, -2.69, 12.12], [-4.78, 1.3, 14.47], [-1.93, -2.66, 16.96], [-2.86, -0.0, 7.55], [-1.9, 1.34, 9.78], [-2.85, -0.0, 12.12], [-5.68, -4.04, 14.41], [-2.82, 0.03, 16.88], [-3.81, 2.69, 7.55], [-2.86, -4.04, 9.78], [0.0, 0.0, 12.12], [-6.62, -1.3, 14.47], [-7.53, -2.74, 16.48], [-3.8, -1.34, 30.53], [-5.51, -2.29, 30.85], [-3.47, 0.6, 30.85], [-3.41, -3.27, 30.28], [-1.85, -1.06, 30.28], [-5.34, -4.28, 30.19], [-4.2, 1.34, 28.93], [-6.46, -1.85, 28.93], [-4.5, -0.84, 28.83], [-5.32, -4.3, 27.54], [-3.44, -3.32, 27.45], [-1.81, -1.01, 27.45], [-5.63, -2.35, 26.96], [-3.46, 0.73, 26.97], [-3.75, -1.37, 26.82], [-4.88, 1.09, 25.51], [-6.45, -1.12, 25.51], [-4.56, -4.83, 25.51], [-3.76, -1.36, 24.14], [-5.63, -2.37, 24.08], [-3.44, 0.73, 24.07], [-3.42, -3.32, 23.58], [-1.81, -1.04, 23.58], [-5.29, -4.31, 23.54], [-4.19, 1.26, 22.14], [-6.38, -1.83, 22.14], [-4.47, -0.86, 22.05], [-5.29, -4.32, 20.87], [-3.45, -3.24, 20.78], [-1.88, -1.03, 20.78], [-5.58, -2.36, 20.19], [-3.43, 0.69, 20.19], [-3.75, -1.37, 19.9], [-0.89, -1.1, 18.93], [-3.06, -4.16, 18.93], [-4.99, -4.53, 18.05]], "relaxed_positions_A": [[-4.76, -2.69, 7.55], [-3.81, -1.35, 9.78], [-4.75, -2.69, 12.12], [-3.82, -1.33, 14.48], [-4.74, -2.73, 16.85], [-5.71, -0.0, 7.55], [-0.95, -1.35, 9.78], [-1.9, -2.69, 12.12], [-4.77, 1.3, 14.44], [-1.88, -2.7, 16.93], [-2.86, -0.0, 7.55], [-1.9, 1.34, 9.78], [-2.85, 0.0, 12.12], [-5.67, -4.05, 14.4], [-2.81, 0.01, 16.85], [-3.81, 2.69, 7.55], [-2.86, -4.04, 9.78], [0.0, 0.0, 12.12], [-6.61, -1.31, 14.44], [-7.52, -2.74, 16.5], [-3.8, -1.34, 30.54], [-5.51, -2.29, 30.86], [-3.47, 0.59, 30.85], [-3.41, -3.27, 30.29], [-1.85, -1.06, 30.29], [-5.34, -4.29, 30.2], [-4.2, 1.34, 28.94], [-6.46, -1.85, 28.94], [-4.5, -0.85, 28.84], [-5.32, -4.3, 27.55], [-3.44, -3.32, 27.46], [-1.81, -1.02, 27.45], [-5.63, -2.35, 26.97], [-3.46, 0.72, 26.97], [-3.75, -1.38, 26.83], [-4.88, 1.09, 25.52], [-6.45, -1.13, 25.52], [-4.56, -4.84, 25.52], [-3.76, -1.37, 24.15], [-5.63, -2.37, 24.08], [-3.44, 0.73, 24.08], [-3.44, -3.32, 23.59], [-1.81, -1.02, 23.59], [-5.3, -4.31, 23.53], [-4.21, 1.29, 22.15], [-6.41, -1.83, 22.15], [-4.49, -0.85, 22.08], [-5.33, -4.29, 20.86], [-3.48, -3.24, 20.78], [-1.9, -1.01, 20.78], [-5.59, -2.31, 20.23], [-3.48, 0.68, 20.23], [-3.73, -1.39, 19.89], [-0.89, -1.09, 18.91], [-3.07, -4.16, 18.91], [-5.0, -4.53, 18.05]], "largest_force_eV_per_A": 0.031}, "notes_on_the_results": {"warnings": ["Alone, the slab of Nb₄O₅ has rearranged, moving an atom of O by 1.3 Å. Its bare levels are that slab's, and the work is measured against it."]}, "run_times": ["structure search with the learned potential PET-MAD and D3 (56 atoms): 151 s on 16 vCPUs (AMD EPYC).", "r²SCAN+rVV10 relaxation of a slab in our DFT code, 7 runs (20 to 56 atoms): 25 to 470 s each on 16 vCPUs (AMD EPYC, Intel Xeon).", "r²SCAN+rVV10 single point of a slab in our DFT code, 7 runs (20 to 56 atoms): 40 to 239 s each on 16 vCPUs (AMD EPYC, Intel Xeon)."]}